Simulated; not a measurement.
{"formula": "SrV4O10", "space_group": "P-1", "property": "surface energy and band edges", "of": {"face": "(0 1 0)", "termination": "O, with V at 0.16 Å, O at 0.29 Å and VO at 0.77 Å beneath it as cut"}, "method": {"name": "r²SCAN+U (U = 1 eV on V) on a slab", "program": "dft"}, "notes": ["The cut parts a slightly buckled plane of atoms, and a face that ends in the whole plane can have very different values.", "The cut breaks 10.9 V–O (1.90 to 1.94 Å) and 3.6 Sr–O (2.59 Å) bonds per nm², for the two new faces together.", "In the slab, the orbitals that have a U started from the crystal's own filling. The free atoms were slightly shaken. The outer ions' other fillings weren't searched, and one may lie lower.", "The slab is bare and stoichiometric. A learned potential (PET-OMat) chose its cut and starting positions, from which r²SCAN+U relaxed it.", "The remaining notes are on the crystal's structure and ground state.", "r²SCAN+U can choose the wrong magnetic order, or give one to a crystal that really has none.", "A U can give moments to a compound with one d electron that really has none, as it does the metal SrVO₃, and VO₂, whose ions really pair."], "caution": "Some of these results are doubtful; see the notes after them.", "structure": {"cell": {"a": 6.156, "b": 7.34, "c": 8.948, "alpha": 89.87, "beta": 87.73, "gamma": 72.61}, "sites": [["Sr", "2i", 0.1813, 0.2065, 0.0157], ["V", "2i", 0.1188, 0.9655, 0.661], ["V", "2i", 0.1334, 0.471, 0.6604], ["V", "2i", 0.4579, 0.3808, 0.3394], ["V", "2i", 0.4737, 0.8871, 0.336], ["O", "2i", 0.0751, 0.4939, 0.8424], ["O", "2i", 0.0836, 0.9643, 0.8448], ["O", "2i", 0.1563, 0.9655, 0.397], ["O", "2i", 0.1743, 0.4531, 0.4094], ["O", "2i", 0.198, 0.1935, 0.646], ["O", "2i", 0.2044, 0.7052, 0.6292], ["O", "2i", 0.4344, 0.3631, 0.1625], ["O", "2i", 0.4506, 0.9186, 0.1544], ["O", "2i", 0.4697, 0.8777, 0.6019], ["O", "2i", 0.4703, 0.3875, 0.6326]], "relaxed_in": "r²SCAN+U (U = 1 eV on V)", "starting_structure": "a calculated one from the Materials Project", "slab": {"atoms": 60, "thickness_A": 14.0, "surface_cell": {"a": 6.16, "b": 8.95, "gamma": 92.3}}}, "values": {"surface_energy_J_per_m2": null, "ionisation_energy_eV": null, "electron_affinity_eV": null}, "ground_state": {"method": "r²SCAN+U", "program": "dft", "energy_above_hull_meV_per_atom": 0, "magnetic_order": "ferromagnetic", "kind_of_order_is_decided_in_this_method": false}, "notes_on_the_results": {"notes": ["The slab, or the cell that it's set against, may not have kept the crystal's state of spins and orbitals. So its figures are unreliable, and none is given as a value.", "The remaining notes are on the crystal's structure and ground state.", "The magnetic order is undecided, since the lowest states are too close to rank with confidence."], "on_the_method": {"known_error": "None applies, since it gives no value."}}, "run_times": {"this_property": ["The learned potential PET-OMat, first guess at the structure, which DFT may not use (30 atoms): 11 s on 4 vCPUs (AMD EPYC).", "The learned potential PET-OMat, screening and relaxations of candidate slabs, 4 runs: from 2.0 min (at most 96 atoms, 1 face) to 13 min (at most 96 atoms, 13 faces) on 16 vCPUs (AMD EPYC), summing to 26 min.", "r²SCAN+U relaxation in a fixed cell, 12 runs (spin-polarised): from 4.1 min (30 atoms, 40 k-points, 8 steps) to 61 min (90 atoms, 8 k-points, cell with vacuum, 10 steps) on 16 vCPUs (AMD EPYC), summing to 4.0 h.", "r²SCAN+U single point, 14 runs (spin-polarised): from 27 s (30 atoms, 36 k-points) to 16 min (90 atoms, 15 k-points, cell with vacuum) on 16 vCPUs (AMD EPYC), summing to 53 min.", "r²SCAN+U single point (90 atoms, 20 k-points, spin-polarised, cell with vacuum): 8.1 min on 32 vCPUs (AMD EPYC).", "r²SCAN+U single point with band energies, 3 runs (90 atoms, spin-polarised, cell with vacuum): from 10 min (12 k-points, bands at 20 k-points) to 20 min (20 k-points, bands at 20 k-points) on 32 vCPUs (AMD EPYC), summing to 45 min.", "r²SCAN+U single point with band energies (30 atoms, 24 k-points, bands at 1 k-point, spin-polarised): 44 s on 16 vCPUs (Intel Xeon).", "HSE06 single point with band energies (30 atoms, 24 k-points, bands at 2 k-points, spin-polarised): 9.2 min on 16 vCPUs (AMD EPYC).", "HSE06 single point (60 atoms, 4 k-points, spin-polarised, cell with vacuum): 39 min on 16 vCPUs (AMD EPYC).", "HSE06 single point, unfinished, 2 runs (60 atoms, 6 k-points, spin-polarised, cell with vacuum): 10 h each on 16 vCPUs (AMD EPYC).", "Together these used 446 vCPU-hours.", "These runs were for 4 cuts of its faces together."]}}